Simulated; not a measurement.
{"fragment": "CH3O", "formula": "CH3O", "covered_by": "O*, 6 in the cell, or 5.9 a nm²", "face": "Ru(0001)", "about": "Part of a network of reactions for the thermal atomic layer deposition of Ru on itself. The slab was cut from the crystal at rev-vdW-DF2's lattice (a = 2.711, c = 4.276 Å), and is 6.4 Å thick, with its lowest 50% of atoms held. In rev-vdW-DF2's tests of this slab with Cl, CO and an adatom, a finer k-mesh than the energies' moved an energy of adsorption by up to 0.01 eV (0.5%), a wider cell (where the site was the same) by 0.01 eV (0.6%), and more held layers by 0.07 eV (3.3%), where the percentages are of those energies' mean size.", "method": "Plane-wave PAW DFT in our DFT code. rev-vdW-DF2 made the structures and vibrations, from starts that learned potentials proposed, and r²SCAN+rVV10, optB88-vdW and RPBE are single points on those structures. optB88-vdW is close kin to rev-vdW-DF2, so their agreement shows little. RPBE has no dispersion, so it binds large fragments too weakly, to the slab and to each other. A star marks what is adsorbed. Energies are electronic, with no zero-point energy unless they say so. PET-MAD ran with D3 dispersion. The slab is Ru64, with its lowest 32 atoms held, in a cell of 1.02 nm² by 22.5 Å, with a dipole correction. Its k-mesh is 2×2 shifted for structures and 3×3 shifted for energies, which are extrapolated from a Gaussian smearing of 0.2 eV. Each energy had a search for lower electronic states. rev-vdW-DF2's also tested for a magnet, and the other methods have spin only where it found one. In a bond or a structure the slab's atoms are marked (s) and the layer's (l), and z is from the slab's highest atom under the layer alone. Atoms count as bonded within 1.22 times the sum of their covalent radii plus 0.1 Å, and hollows of different stacking aren't told apart. Wavenumbers are with the slab held still, so by the reduced mass the stretch of a bond to one of its atoms is too low, by up to about half where that atom is much the lighter. The layer is held still too, so the stretch of a heavy atom's bond to one of its light atoms can be several times too low. The layer's copies are spectators, and whatever the equation names is added to them. Every structure has that same count, which stay whole on the slab but are arranged anew, and its energy is taken against the layer alone, as its own search arranged it, which needn't be the lowest way. What is added can squeeze the spectators into the rest of a small cell, which can cost more than on a wide face at this coverage. Only a metal atom that is added, bare or in a complex, may bond to spectators, and not if one of its ligands is their like. Any other bond to one counts as another species, and so as another step. Whether such a layer would form, or last at a process's temperature, isn't tested here.", "the_layer_alone_in_rev-vdW-DF2": {"copies_by_their_bonds": {"O to 3 Ru": 6}}, "known_errors": ["Against 9 binding energies of H, O and small molecules on Ru, Rh and Ir, derived from measurements, the mean absolute error was 0.33 eV (29% of the mean size) in rev-vdW-DF2, 0.49 (43%) in r²SCAN+rVV10, 0.33 (29%) in optB88-vdW and 0.29 (25%) in RPBE. In rev-vdW-DF2, all of them were too strong. RPBE's error is mostly that of NH₃ and two alkanes, which it binds too weakly or not at all. In rev-vdW-DF2, 7 differences between them of over 0.2 eV (0.61 on average) were 25% off, and 100% had the right sign. So rev-vdW-DF2 missed our pass mark (0.2 eV and 25%, with differences under 50% off and 85% right in sign). Trends between faces are barely tested. No measured case had a halogen, a precursor or a large ligand, or was on Mo or a compound.", "That check is of clean faces. Among spectators only two values were checked, water's binding among O on Ru and CO's barrier to burning among O on Rh (with 0.44 of a layer, against the measured 0.5), and the mean absolute error was 0.18 eV (20% of the mean size) in rev-vdW-DF2, 0.33 (37%) in r²SCAN+rVV10, 0.18 (21%) in optB88-vdW and 0.27 (30%) in RPBE. These are too few for a pass.", "A lower arrangement may exist. A fragment that is no step's reactant has seldom had such a start.", "Of 161 random states and tops on covered faces, a search twice as long from another seed found one lower by over 0.1 eV for 29 (18%), by 1.12 eV at most, and only a higher one for 25. It found one for 1 of the 2 that had none.", "In 14 random cases with no spin in the narrower cells, VASP's r²SCAN+rVV10 gave the saddles' heights over their two ends within 0.008 eV of this program's on average (1.0% of their mean size), and 0.04 eV at worst."], "search": "The learned potential PET-MAD relaxed 72 starts, and then 32 changes to the lowest. Some were set aside, as it broke up (4 starts). Another learned potential relaxed the lowest again. DFT relaxed 5 of the proposed structures.", "reaction": "CH4(g) + H2O(g) → CH3O* + 1.5 H2(g)", "its_energy_eV": {"covered": {"rev-vdW-DF2": 0.63, "r²SCAN+rVV10": 0.62, "optB88-vdW": 0.56, "RPBE": 1.54, "range": "0.98 eV, 117% of their mean size (0.07 eV without RPBE)", "signs": "agree"}, "clean": {"rev-vdW-DF2": 0.34, "r²SCAN+rVV10": 0.32, "optB88-vdW": 0.28, "RPBE": 1.18}}, "rise_from_the_clean_face_eV": {"rev-vdW-DF2": 0.29, "r²SCAN+rVV10": 0.3, "optB88-vdW": 0.28, "RPBE": 0.36, "range": "0.08 eV, 26% of their mean size (0.02 eV without RPBE)", "signs": "agree"}, "in_rev-vdW-DF2": {"bonded": "O to 3 Ru", "bonded_on_the_clean_face": "O to 3 Ru", "bonds_to_the_slab_Å": {"O5–Ru(s)": [2.13, 2.15, 2.15]}, "own_bonds_Å": {"C1–H2": 1.1, "C1–H3": 1.1, "C1–H4": 1.1, "C1–O5": 1.44}, "bader_charge_e": -0.4, "bader_charges_e": {"C1": 0.46, "H2": 0.04, "H3": 0.05, "H4": 0.05, "O5": -1.0}, "work_function_eV": {"the_layer_alone": 5.8, "with_it": 5.16}, "wavenumbers_cm-1": "86 90 132 299 314 358 963 1115 1125 1396 1422 1424 2936 3023 3028", "to_the_nearest_spectators_Å": ["O5–O(l) 2.75", "O5–O(l) 2.77", "H2–O(l) 4.17"], "structure_Å": "C1 0.00 0.00 2.87; H2 0.92 0.51 3.20; H3 -0.01 -1.04 3.21; H4 -0.89 0.54 3.23; O5 -0.04 0.00 1.43; Ru(s) -1.32 -0.72 -0.14; Ru(s) 1.35 -0.69 -0.03; Ru(s) 0.11 1.58 -0.03; O(l) 1.32 -2.37 1.11; O(l) -1.28 2.45 1.12; O(l) 4.00 2.42 1.14"}, "run_times": ["a search for a fragment's layers with the learned potential PET-MAD (82 atoms): 707 s on 16 vCPUs (AMD EPYC).", "anneals by molecular dynamics, and relaxations with a learned potential, and not DFT (70 atoms): 83 s on one shared H100.", "relaxations with a learned potential, and not DFT, 2 runs (70 to 75 atoms): 1 to 2 s each on one shared H100.", "rev-vdW-DF2 relaxation of a slab in our DFT code, 9 runs (70 to 75 atoms): 28 to 282 s each on 16 vCPUs (AMD EPYC, Intel Xeon).", "rev-vdW-DF2 single point on a slab in our DFT code, with a search for lower electronic states, 3 runs (70 to 75 atoms): 16 to 324 s each on 16 vCPUs (AMD EPYC).", "a search for a fragment's poses with the learned potential PET-MAD (69 atoms): 95 s on 16 vCPUs (AMD EPYC).", "a search for a fragment's poses among spectators with the learned potential PET-MAD (75 atoms): 196 s on 16 vCPUs (AMD EPYC).", "r²SCAN+rVV10 single point on a slab in our DFT code, with a search for lower electronic states, 2 runs (70 to 75 atoms): 106 to 227 s each on 16 vCPUs (AMD EPYC, Intel Xeon).", "optB88-vdW single point on a slab in our DFT code, with a search for lower electronic states, 2 runs (70 to 75 atoms): 38 to 65 s each on 16 vCPUs (AMD EPYC).", "RPBE single point on a slab in our DFT code, with a search for lower electronic states, 2 runs (70 to 75 atoms): 28 to 83 s each on 16 vCPUs (AMD EPYC, Intel Xeon).", "rev-vdW-DF2 force constants of an adsorbate by finite differences in our DFT code (75 atoms): 471 s on 16 vCPUs (AMD EPYC)."]}